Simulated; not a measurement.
{"series": "Core levels of the bare (100) faces of group IV", "what_changes": "the crystal", "about": "These values are gathered from the members' own records, and the series may have further members that aren't given here. A pair of members is compared in the methods that have both. The methods disagree on it if two put it in opposite orders, each by more than any stated margin, and it's otherwise too close to tell if one is within that margin. Signs are counted likewise. A percentage is null where the mean size is within the margin. Agreement between methods doesn't show that they're right.", "quantities": [{"quantity": "shift from the substrate's own line, of a top atom of the substrate's cation, metal or semiconductor, in eV", "methods_and_checks": ["Plane-wave PAW DFT in VASP 6.6.1, as the difference of total energies with and without a core hole, corrected on a surface for the hole's periodic images. Each functional takes the same structure, which r²SCAN+rVV10 in our DFT code relaxed, mostly from a learned potential's proposal. Each element's binding energies are tied to one measured line, so the functionals' agreement on their size shows little, and it's their changes between members that test them. The runs have a frozen core, and on our test molecules r²SCAN's 2p shifts of Al, Si, P and S were on average 6 to 7% larger than all-electron PySCF's, by up to 0.6 eV, and some metals' were off by as large a share or more. A small shift whose initial- and final-state parts nearly cancel can be off by a larger one. A member with unlike atoms of an element gives the sort that its note names. Unless the quantity names an element, that atom can be of another element from one member to the next, as the one that binds comes first. Outside metals each face has its own zero, its vacuum level, so a change of binding energy between faces includes that of their potentials, and spectra wouldn't show it as it stands. Members can differ in their site and coverage, and their own records have the known errors."], "members": [{"member": "bare diamond(100), with symmetric dimers (2×1)", "note": "1s of C bonded to 3 C; its own record has a doubt. Its energy was slow to settle, probably as electrons drifted into a level that the hole pulls down, so every functional's value may include some or all of that transfer.", "r²SCAN": -1.16, "HSE06": -1.11, "PBEsol": -1.12}, {"member": "bare Si(100), with buckled dimers (p(2×2))", "note": "2p3/2 of Si bonded to 3 Si; only the highest 4 of the 8 such atoms", "r²SCAN": -0.51, "HSE06": -0.48, "PBEsol": -0.43}, {"member": "bare Si₀.₅Ge₀.₅(100), with buckled dimers (p(2×2))", "note": "3d5/2 of Ge bonded to Si and 2 Ge", "r²SCAN": -0.52, "HSE06": -0.47, "PBEsol": -0.45}, {"member": "bare Ge(100), with buckled dimers (p(2×2))", "note": "3d5/2 of Ge bonded to 3 Ge; only the highest 4 of the 8 such atoms", "r²SCAN": -0.51, "HSE06": -0.47, "PBEsol": -0.45}], "agreement": {"margin": 0.1, "all methods": {"on_each_member's_sign": {"agree": 4, "disagree": 0}, "on_each_pair's_order": {"agree": 3, "disagree": 0, "too_close_to_tell": 3}}, "HSE06 against r²SCAN": {"on_each_member's_sign": {"agree": 4, "disagree": 0}, "on_each_pair's_order": {"agree": 3, "disagree": 0, "too_close_to_tell": 3}, "mean_difference": 0.0425, "mean_absolute_difference_as_percent_of_the_mean_size": 6.3, "mean_absolute_difference_in_changes_between_members_as_percent_of_their_mean_size": 3.6}, "PBEsol against r²SCAN": {"on_each_member's_sign": {"agree": 4, "disagree": 0}, "on_each_pair's_order": {"agree": 3, "disagree": 0, "too_close_to_tell": 3}, "mean_difference": 0.0625, "mean_absolute_difference_as_percent_of_the_mean_size": 9.3, "mean_absolute_difference_in_changes_between_members_as_percent_of_their_mean_size": 6.6}}}]}